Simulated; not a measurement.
{"material": "amorphous Zr₀.₇Ti₀.₃O₂ on Ge", "family": "amorphous insulators on silicon, germanium and other cubic channels", "design": {"channel": "Ge", "host": "Zr", "guest": "Ti", "share": 0.3, "nitrogen": 0}, "what": "one periodic stack of amorphous Zr₀.₇Ti₀.₃O₂ and Ge(001), with two interfaces", "formula": "Ti12Zr28Ge88O96", "method": "A stack is periodic, with two abrupt interfaces on Ge(001), and has no native oxide, interlayer, hydrogen or fixed charge. The insulator has just enough extra anions to take the electrons of the faces' cut bonds. The insulator was melted and quenched between the faces by the learned potential PET-MAD, with every mass set to 25 u, under restraints that keep the channel whole, its back bonds free of anions, the anions apart and the film unpolarised. Then r²SCAN relaxed it for up to about eight steps at one k-point, with the channel's inner planes held, and lined up the two sides by the potentials at their atoms. The insulator's edges are medians over 6 cells of the glass alone, which PET-MAD quenched and r²SCAN relaxed. They are from PBE0 with 1/ε∞ of exact exchange, in one snapshot of PET-MAD's zero-point and 300 K vibrations. The channel's edges are HSE06's at r²SCAN's lattice, with the valence edge raised as spin–orbit coupling raises r²SCAN's. The code is our DFT code, but for the channel's lattice and spin–orbit shift and the glass's ε∞, which are VASP's.", "check_against_measurements": {"summary": "This method failed its check, against internal photoemission from one group on 12 channels and photoemission from seven groups on silicon. Between channels, a change in the insulator's conduction edge over the channel's valence edge was 0.68 eV off (root mean square), where 0.5 was allowed and predicting no change gives 0.70. A change of insulator was 0.69 eV off for electrons, against 0.64, and 0.87 for holes, against 0.92. Without silica, both were about twice as far off as predicting no change. Against internal photoemission, the conduction edges of insulators other than silica lay 0.5 eV too low on silicon, on average, and 0.5 eV too high on germanium. Barriers for holes were 0.7 eV too high on average, and Al₂O₃'s and HfO₂'s on silicon 0.9 to 2.3 eV too high. Nine of the alloy channels weren't compared, SiGe among them. The channel's gap, which the barrier for electrons subtracts, is unchecked, as are the density, the permittivity and the bonds.", "properties": {}}, "caveats": ["The potential feels no long-range field, and it sets where the ions near the interface end up, and so the interface's dipole. Melting eight pairs again in r²SCAN moved their mean barriers by up to 0.7 eV, and the standard errors leave that out.", "A stack has a gap if r²SCAN gives it over 0.3 eV at its one k-point. The others are averaged in, and the mean is unsound if they are the majority.", "By our own rule, a cell is partly crystallised if its cations' strongest Bragg peak is over half a perfect crystal's. Glassy ones have 0.15 to 0.4 of it, and some lie between.", "The hybrid's gaps of these glasses can miss those of real films by about 2 eV either way. Silica's is 9.9 eV against a measured 8.9 (Afanas'ev and Stesmans, 2000)."], "this_stack": {"electron_barrier_ev": 1.766, "hole_barrier_ev": 2.594, "r2scan_gap_at_one_k_point_ev": 0.973}, "mean_of_all_stacks": {"electron_barrier_ev": 1.775, "hole_barrier_ev": 2.583, "percent_with_a_gap": 100.0}, "partly_crystallised": false, "strongest_bragg_peak_of_the_cations": 0.262, "mean_atom_of_the_channel_faces": {"bonds_to_insulator_anions": 2.125, "bonds_to_insulator_cations": 0.0, "bonds_along_the_face": 0.0, "share_with_under_four_bonds": 0.0}, "largest_force_left_ev_angstrom": 0.346, "quench_ps": 13.8, "structure_from_learned_potential": {"lattice_angstrom": [[11.361, 0.0, 0.0], [0.0, 11.361, 0.0], [0.0, 0.0, 29.894]], "sites_fractional": [["Ge", 0.9859, 0.9922, 0.4657], ["Ge", 0.2677, 0.2774, 0.4752], ["Ge", 0.0178, 0.5023, 0.4698], ["Ge", 0.2207, 0.7199, 0.4844], ["Ge", 0.5155, 0.0099, 0.4746], ["Ge", 0.7375, 0.2176, 0.4773], ["Ge", 0.4868, 0.4748, 0.4793], ["Ge", 0.789, 0.7803, 0.4725], ["Ge", 0.1367, 0.379, 0.4224], ["Ge", 0.3767, 0.1272, 0.4302], ["Ge", 0.1351, 0.8688, 0.4298], ["Ge", 0.3753, 0.6245, 0.4344], ["Ge", 0.626, 0.3675, 0.4312], ["Ge", 0.8686, 0.1247, 0.4217], ["Ge", 0.634, 0.8783, 0.4275], ["Ge", 0.879, 0.6232, 0.4273], ["Ge", 0.0025, 0.2525, 0.3798], ["Ge", 0.2526, 0.0007, 0.3823], ["Ge", 0.0037, 0.7506, 0.3807], ["Ge", 0.2593, 0.5082, 0.3793], ["Ge", 0.5006, 0.2494, 0.3812], ["Ge", 0.747, 0.9991, 0.3768], ["Ge", 0.5005, 0.7494, 0.384], ["Ge", 0.7479, 0.4979, 0.3825], ["Ge", 0.125, 0.125, 0.3325], ["Ge", 0.375, 0.375, 0.3325], ["Ge", 0.125, 0.625, 0.3325], ["Ge", 0.375, 0.875, 0.3325], ["Ge", 0.625, 0.125, 0.3325], ["Ge", 0.875, 0.375, 0.3325], ["Ge", 0.625, 0.625, 0.3325], ["Ge", 0.875, 0.875, 0.3325], ["Ge", 0.0, 0.0, 0.285], ["Ge", 0.25, 0.25, 0.285], ["Ge", 0.0, 0.5, 0.285], ["Ge", 0.25, 0.75, 0.285], ["Ge", 0.5, 0.0, 0.285], ["Ge", 0.75, 0.25, 0.285], ["Ge", 0.5, 0.5, 0.285], ["Ge", 0.75, 0.75, 0.285], ["Ge", 0.125, 0.375, 0.2375], ["Ge", 0.375, 0.125, 0.2375], ["Ge", 0.125, 0.875, 0.2375], ["Ge", 0.375, 0.625, 0.2375], ["Ge", 0.625, 0.375, 0.2375], ["Ge", 0.875, 0.125, 0.2375], ["Ge", 0.625, 0.875, 0.2375], ["Ge", 0.875, 0.625, 0.2375], ["Ge", 0.0, 0.25, 0.19], ["Ge", 0.25, 0.0, 0.19], ["Ge", 0.0, 0.75, 0.19], ["Ge", 0.25, 0.5, 0.19], ["Ge", 0.5, 0.25, 0.19], ["Ge", 0.75, 0.0, 0.19], ["Ge", 0.5, 0.75, 0.19], ["Ge", 0.75, 0.5, 0.19], ["Ge", 0.125, 0.125, 0.1425], ["Ge", 0.375, 0.375, 0.1425], ["Ge", 0.125, 0.625, 0.1425], ["Ge", 0.375, 0.875, 0.1425], ["Ge", 0.625, 0.125, 0.1425], ["Ge", 0.875, 0.375, 0.1425], ["Ge", 0.625, 0.625, 0.1425], ["Ge", 0.875, 0.875, 0.1425], ["Ge", 0.9972, 0.0004, 0.094], ["Ge", 0.2507, 0.2503, 0.0906], ["Ge", 0.0033, 0.4982, 0.091], ["Ge", 0.2521, 0.7471, 0.0945], ["Ge", 0.5018, 0.0001, 0.0938], ["Ge", 0.7451, 0.2585, 0.0935], ["Ge", 0.4978, 0.5051, 0.0948], ["Ge", 0.757, 0.7463, 0.0922], ["Ge", 0.1244, 0.3745, 0.0393], ["Ge", 0.3942, 0.1355, 0.043], ["Ge", 0.1337, 0.8761, 0.0479], ["Ge", 0.3701, 0.6199, 0.0456], ["Ge", 0.6351, 0.4043, 0.0456], ["Ge", 0.8591, 0.1206, 0.049], ["Ge", 0.6292, 0.8751, 0.048], ["Ge", 0.8917, 0.6306, 0.0402], ["Ge", 0.9975, 0.2216, 0.9988], ["Ge", 0.2462, 0.0166, 0.0001], ["Ge", 0.0421, 0.7393, 0.9922], ["Ge", 0.2679, 0.4861, 0.9906], ["Ge", 0.5022, 0.292, 0.9985], ["Ge", 0.7586, 0.979, 0.9904], ["Ge", 0.4955, 0.7527, 0.0024], ["Ge", 0.7723, 0.5135, 0.9866], ["Zr", 0.3004, 0.3902, 0.6802], ["Zr", 0.5651, 0.3835, 0.6458], ["Ti", 0.377, 0.9451, 0.7945], ["O", 0.4694, 0.4658, 0.7021], ["Zr", 0.6585, 0.6215, 0.5666], ["O", 0.3165, 0.7181, 0.8974], ["O", 0.6755, 0.2894, 0.6094], ["O", 0.89, 0.4841, 0.8543], ["O", 0.3013, 0.2767, 0.7383], ["O", 0.9052, 0.9269, 0.9802], ["O", 0.0773, 0.2353, 0.7828], ["O", 0.1174, 0.3788, 0.6825], ["O", 0.9211, 0.7296, 0.6813], ["Ti", 0.2309, 0.3902, 0.8831], ["Zr", 0.1829, 0.6846, 0.5998], ["Ti", 0.7959, 0.4373, 0.7398], ["Zr", 0.974, 0.3214, 0.8348], ["O", 0.4381, 0.9339, 0.5154], ["O", 0.6245, 0.1122, 0.4994], ["O", 0.3699, 0.3632, 0.9851], ["Zr", 0.8699, 0.5948, 0.6347], ["O", 0.5584, 0.6678, 0.9591], ["Zr", 0.0477, 0.8852, 0.6699], ["O", 0.9834, 0.8989, 0.7333], ["Zr", 0.0264, 0.9945, 0.94], ["O", 0.7176, 0.0955, 0.6455], ["O", 0.6579, 0.6876, 0.7421], ["O", 0.0713, 0.8331, 0.5969], ["Zr", 0.8639, 0.9441, 0.8329], ["O", 0.0962, 0.0644, 0.6883], ["O", 0.8968, 0.5053, 0.6959], ["O", 0.2728, 0.5622, 0.6535], ["O", 0.7168, 0.7249, 0.5179], ["O", 0.9044, 0.9424, 0.6382], ["Ti", 0.3567, 0.8876, 0.9158], ["Zr", 0.0985, 0.5802, 0.6969], ["Zr", 0.8411, 0.7459, 0.7396], ["O", 0.2355, 0.5242, 0.5644], ["O", 0.9034, 0.8777, 0.4955], ["O", 0.115, 0.5408, 0.8735], ["O", 0.3309, 0.8897, 0.8483], ["O", 0.1507, 0.7422, 0.6758], ["Zr", 0.6334, 0.9766, 0.8951], ["O", 0.6174, 0.6382, 0.8629], ["O", 0.6948, 0.0111, 0.8307], ["O", 0.447, 0.6957, 0.7143], ["O", 0.9372, 0.1761, 0.9465], ["O", 0.1104, 0.7404, 0.8422], ["Zr", 0.0017, 0.0942, 0.7496], ["O", 0.0417, 0.585, 0.6258], ["O", 0.819, 0.3829, 0.9596], ["O", 0.3984, 0.391, 0.6163], ["O", 0.9539, 0.0002, 0.8836], ["Ti", 0.5248, 0.5719, 0.7481], ["Zr", 0.4361, 0.8788, 0.5805], ["O", 0.7559, 0.8418, 0.8776], ["O", 0.4858, 0.1746, 0.578], ["O", 0.7339, 0.8798, 0.7086], ["O", 0.0957, 0.3498, 0.5923], ["O", 0.224, 0.9707, 0.9395], ["O", 0.326, 0.7713, 0.6211], ["O", 0.4448, 0.032, 0.9064], ["O", 0.9016, 0.787, 0.8038], ["O", 0.5681, 0.5112, 0.5258], ["Zr", 0.6644, 0.1294, 0.575], ["O", 0.7948, 0.9981, 0.5693], ["O", 0.5094, 0.7159, 0.5818], ["O", 0.3996, 0.8531, 0.9728], ["O", 0.6813, 0.3622, 0.862], ["O", 0.3748, 0.3753, 0.5002], ["Zr", 0.0638, 0.2239, 0.6509], ["Zr", 0.4414, 0.6567, 0.6482], ["O", 0.7745, 0.6116, 0.9384], ["O", 0.7979, 0.52, 0.5833], ["O", 0.0448, 0.9914, 0.8055], ["Zr", 0.965, 0.9661, 0.5718], ["O", 0.0517, 0.6714, 0.7562], ["O", 0.4714, 0.0008, 0.7382], ["O", 0.5919, 0.5538, 0.6326], ["O", 0.2538, 0.7643, 0.5386], ["O", 0.7223, 0.0785, 0.9423], ["O", 0.5938, 0.2322, 0.7695], ["Ti", 0.7927, 0.2335, 0.6584], ["O", 0.251, 0.2394, 0.6344], ["O", 0.347, 0.2753, 0.8921], ["O", 0.0473, 0.11, 0.5943], ["O", 0.4713, 0.2212, 0.6762], ["O", 0.0134, 0.0794, 0.5138], ["O", 0.3557, 0.0047, 0.6211], ["O", 0.5484, 0.8283, 0.6572], ["Zr", 0.4523, 0.1756, 0.7435], ["O", 0.6475, 0.4711, 0.7693], ["O", 0.2728, 0.4022, 0.8234], ["Ti", 0.1935, 0.3724, 0.7736], ["O", 0.4935, 0.8257, 0.7935], ["O", 0.8381, 0.5774, 0.7779], ["Ti", 0.1678, 0.6568, 0.9102], ["O", 0.8003, 0.2255, 0.5315], ["Ti", 0.2507, 0.3763, 0.575], ["O", 0.9184, 0.205, 0.6982], ["Zr", 0.0005, 0.6035, 0.8206], ["O", 0.677, 0.8693, 0.9539], ["Ti", 0.4373, 0.1619, 0.8706], ["Zr", 0.1046, 0.8366, 0.7863], ["O", 0.4475, 0.5866, 0.7994], ["Zr", 0.7177, 0.1912, 0.8143], ["O", 0.9035, 0.2674, 0.6157], ["Ti", 0.6729, 0.7259, 0.9195], ["O", 0.7632, 0.7373, 0.6129], ["O", 0.2667, 0.5015, 0.9297], ["O", 0.8321, 0.3297, 0.7824], ["O", 0.9708, 0.3909, 0.5063], ["O", 0.3943, 0.1118, 0.8117], ["Zr", 0.7187, 0.5084, 0.834], ["O", 0.1005, 0.3037, 0.8809], ["O", 0.5985, 0.1649, 0.8703], ["O", 0.845, 0.0856, 0.781], ["O", 0.0996, 0.6205, 0.4945], ["O", 0.849, 0.2162, 0.8626], ["O", 0.2556, 0.8995, 0.7607], ["Zr", 0.5623, 0.8396, 0.7235], ["Ti", 0.3917, 0.1536, 0.6249], ["Zr", 0.7228, 0.9029, 0.6343], ["O", 0.2306, 0.4984, 0.7364], ["O", 0.0518, 0.4519, 0.7916], ["O", 0.5911, 0.9627, 0.5897], ["Zr", 0.7474, 0.2567, 0.9219], ["O", 0.1153, 0.1094, 0.9886], ["O", 0.0588, 0.7907, 0.9341], ["O", 0.712, 0.3566, 0.6916], ["O", 0.5228, 0.8299, 0.8924], ["O", 0.1931, 0.264, 0.5271], ["Zr", 0.9919, 0.2562, 0.5497], ["O", 0.1443, 0.6247, 0.9741], ["O", 0.5857, 0.2738, 0.9497], ["Zr", 0.4538, 0.7172, 0.8461]]}, "structure_after_r2scan": {"lattice_angstrom": [[11.361, 0.0, 0.0], [0.0, 11.361, 0.0], [0.0, 0.0, 29.894]], "sites_fractional": [["Ge", 0.9787, 0.9929, 0.4668], ["Ge", 0.2612, 0.2731, 0.4729], ["Ge", 0.0218, 0.5145, 0.4769], ["Ge", 0.2221, 0.7313, 0.4798], ["Ge", 0.5134, 0.0152, 0.4729], ["Ge", 0.7342, 0.2182, 0.4792], ["Ge", 0.4757, 0.4713, 0.4797], ["Ge", 0.7822, 0.7788, 0.4753], ["Ge", 0.13, 0.3862, 0.4251], ["Ge", 0.3748, 0.1286, 0.4285], ["Ge", 0.1278, 0.8749, 0.4289], ["Ge", 0.3718, 0.6224, 0.4338], ["Ge", 0.6229, 0.3691, 0.4332], ["Ge", 0.8642, 0.1264, 0.423], ["Ge", 0.6326, 0.879, 0.4287], ["Ge", 0.8782, 0.6246, 0.4307], ["Ge", 0.0014, 0.2537, 0.3804], ["Ge", 0.2511, 0.0005, 0.3808], ["Ge", 0.0009, 0.7491, 0.3808], ["Ge", 0.2563, 0.5062, 0.3788], ["Ge", 0.5019, 0.2511, 0.3806], ["Ge", 0.746, 0.9984, 0.3769], ["Ge", 0.5, 0.7489, 0.3834], ["Ge", 0.7484, 0.4988, 0.3832], ["Ge", 0.125, 0.125, 0.3325], ["Ge", 0.375, 0.375, 0.3325], ["Ge", 0.125, 0.625, 0.3325], ["Ge", 0.375, 0.875, 0.3325], ["Ge", 0.625, 0.125, 0.3325], ["Ge", 0.875, 0.375, 0.3325], ["Ge", 0.625, 0.625, 0.3325], ["Ge", 0.875, 0.875, 0.3325], ["Ge", 0.0, 0.0, 0.285], ["Ge", 0.25, 0.25, 0.285], ["Ge", 0.0, 0.5, 0.285], ["Ge", 0.25, 0.75, 0.285], ["Ge", 0.5, 0.0, 0.285], ["Ge", 0.75, 0.25, 0.285], ["Ge", 0.5, 0.5, 0.285], ["Ge", 0.75, 0.75, 0.285], ["Ge", 0.125, 0.375, 0.2375], ["Ge", 0.375, 0.125, 0.2375], ["Ge", 0.125, 0.875, 0.2375], ["Ge", 0.375, 0.625, 0.2375], ["Ge", 0.625, 0.375, 0.2375], ["Ge", 0.875, 0.125, 0.2375], ["Ge", 0.625, 0.875, 0.2375], ["Ge", 0.875, 0.625, 0.2375], ["Ge", 0.0, 0.25, 0.19], ["Ge", 0.25, 0.0, 0.19], ["Ge", 0.0, 0.75, 0.19], ["Ge", 0.25, 0.5, 0.19], ["Ge", 0.5, 0.25, 0.19], ["Ge", 0.75, 0.0, 0.19], ["Ge", 0.5, 0.75, 0.19], ["Ge", 0.75, 0.5, 0.19], ["Ge", 0.125, 0.125, 0.1425], ["Ge", 0.375, 0.375, 0.1425], ["Ge", 0.125, 0.625, 0.1425], ["Ge", 0.375, 0.875, 0.1425], ["Ge", 0.625, 0.125, 0.1425], ["Ge", 0.875, 0.375, 0.1425], ["Ge", 0.625, 0.625, 0.1425], ["Ge", 0.875, 0.875, 0.1425], ["Ge", 0.9952, 0.0013, 0.0948], ["Ge", 0.2499, 0.2468, 0.0915], ["Ge", 0.0026, 0.4965, 0.092], ["Ge", 0.2511, 0.7466, 0.0957], ["Ge", 0.5015, 0.9989, 0.0947], ["Ge", 0.7472, 0.2562, 0.0946], ["Ge", 0.4984, 0.5041, 0.0959], ["Ge", 0.7551, 0.7455, 0.0936], ["Ge", 0.1186, 0.3662, 0.0412], ["Ge", 0.389, 0.1276, 0.0436], ["Ge", 0.1274, 0.8727, 0.05], ["Ge", 0.367, 0.6166, 0.0477], ["Ge", 0.6325, 0.3966, 0.0478], ["Ge", 0.853, 0.1146, 0.0489], ["Ge", 0.6263, 0.8717, 0.0494], ["Ge", 0.8839, 0.6252, 0.0421], ["Ge", 0.9926, 0.213, 0.0006], ["Ge", 0.2382, 0.0095, 0.0027], ["Ge", 0.0353, 0.7342, 0.9973], ["Ge", 0.264, 0.4762, 0.9974], ["Ge", 0.4996, 0.2834, 0.0025], ["Ge", 0.7557, 0.9684, 0.9929], ["Ge", 0.4925, 0.7477, 0.0058], ["Ge", 0.7671, 0.5015, 0.9898], ["Zr", 0.2787, 0.3813, 0.6838], ["Zr", 0.5471, 0.3725, 0.6474], ["Ti", 0.3745, 0.941, 0.7993], ["O", 0.4559, 0.4429, 0.7061], ["Zr", 0.6391, 0.6204, 0.5684], ["O", 0.3072, 0.7094, 0.9038], ["O", 0.6624, 0.287, 0.6095], ["O", 0.88, 0.4775, 0.8579], ["O", 0.293, 0.2714, 0.7431], ["O", 0.9038, 0.9172, 0.9826], ["O", 0.0615, 0.2266, 0.7852], ["O", 0.0978, 0.3824, 0.6825], ["O", 0.9352, 0.723, 0.6774], ["Ti", 0.2191, 0.3825, 0.8864], ["Zr", 0.1656, 0.6822, 0.5821], ["Ti", 0.7633, 0.4291, 0.7436], ["Zr", 0.9601, 0.315, 0.8364], ["O", 0.4355, 0.9438, 0.5147], ["O", 0.6165, 0.118, 0.501], ["O", 0.3709, 0.3609, 0.9898], ["Zr", 0.8629, 0.5964, 0.6332], ["O", 0.5571, 0.6588, 0.9646], ["Zr", 0.0358, 0.8841, 0.6674], ["O", 0.9616, 0.8938, 0.7295], ["Zr", 0.0186, 0.9897, 0.9407], ["O", 0.713, 0.0942, 0.6445], ["O", 0.6384, 0.6686, 0.7454], ["O", 0.0558, 0.8308, 0.5944], ["Zr", 0.8582, 0.9242, 0.8317], ["O", 0.0773, 0.0571, 0.6896], ["O", 0.8244, 0.5386, 0.697], ["O", 0.2661, 0.5618, 0.6588], ["O", 0.7141, 0.72, 0.5216], ["O", 0.8862, 0.9322, 0.6374], ["Ti", 0.3518, 0.8783, 0.9192], ["Zr", 0.1074, 0.5978, 0.6932], ["Zr", 0.8317, 0.7113, 0.7355], ["O", 0.2445, 0.5249, 0.5618], ["O", 0.8973, 0.8781, 0.4982], ["O", 0.1075, 0.5449, 0.8779], ["O", 0.3332, 0.8756, 0.8534], ["O", 0.155, 0.7681, 0.6996], ["Zr", 0.6293, 0.9629, 0.8984], ["O", 0.6055, 0.6259, 0.8673], ["O", 0.6902, 0.9954, 0.8344], ["O", 0.4304, 0.6833, 0.7166], ["O", 0.9342, 0.1635, 0.9479], ["O", 0.1026, 0.7336, 0.8285], ["Zr", 0.986, 0.0833, 0.7506], ["O", 0.0438, 0.5917, 0.6237], ["O", 0.8144, 0.3671, 0.9654], ["O", 0.3692, 0.3603, 0.6177], ["O", 0.9501, 0.9784, 0.8837], ["Ti", 0.5036, 0.5603, 0.75], ["Zr", 0.4106, 0.8815, 0.5767], ["O", 0.7506, 0.8248, 0.8807], ["O", 0.4696, 0.1729, 0.5803], ["O", 0.7215, 0.8541, 0.7072], ["O", 0.1177, 0.3319, 0.594], ["O", 0.2165, 0.96, 0.9432], ["O", 0.2926, 0.7622, 0.6165], ["O", 0.4396, 0.0239, 0.9105], ["O", 0.8767, 0.7685, 0.8001], ["O", 0.5471, 0.5143, 0.5278], ["Zr", 0.6448, 0.1254, 0.5759], ["O", 0.7713, 0.9885, 0.5693], ["O", 0.4946, 0.7255, 0.5836], ["O", 0.3949, 0.8484, 0.9772], ["O", 0.6732, 0.3557, 0.8696], ["O", 0.3641, 0.3706, 0.5025], ["Zr", 0.0551, 0.22, 0.6534], ["Zr", 0.4219, 0.6662, 0.6477], ["O", 0.7669, 0.5971, 0.9416], ["O", 0.7742, 0.5169, 0.5867], ["O", 0.03, 0.9706, 0.8016], ["Zr", 0.943, 0.9636, 0.5707], ["O", 0.0188, 0.6487, 0.7526], ["O", 0.4704, 0.9922, 0.7438], ["O", 0.5495, 0.5422, 0.63], ["O", 0.261, 0.7835, 0.5332], ["O", 0.7176, 0.0676, 0.9455], ["O", 0.582, 0.2207, 0.7739], ["Ti", 0.7849, 0.2352, 0.6563], ["O", 0.2377, 0.2111, 0.6553], ["O", 0.3351, 0.2664, 0.8962], ["O", 0.0247, 0.1068, 0.5971], ["O", 0.4688, 0.2025, 0.6775], ["O", 0.0034, 0.0787, 0.5159], ["O", 0.3297, 0.0012, 0.6185], ["O", 0.5247, 0.8237, 0.6613], ["Zr", 0.4435, 0.1675, 0.7451], ["O", 0.6259, 0.455, 0.7745], ["O", 0.2622, 0.3963, 0.8274], ["Ti", 0.1815, 0.3658, 0.7775], ["O", 0.4862, 0.8147, 0.7971], ["O", 0.8213, 0.5573, 0.7817], ["Ti", 0.1642, 0.6412, 0.9201], ["O", 0.7989, 0.2242, 0.5331], ["Ti", 0.2581, 0.3734, 0.5681], ["O", 0.9047, 0.2032, 0.6979], ["Zr", 0.988, 0.5997, 0.8209], ["O", 0.6742, 0.8586, 0.9568], ["Ti", 0.4326, 0.1558, 0.8755], ["Zr", 0.0962, 0.8216, 0.772], ["O", 0.4326, 0.5791, 0.8027], ["Zr", 0.7092, 0.1754, 0.8166], ["O", 0.9016, 0.2833, 0.6165], ["Ti", 0.6673, 0.7137, 0.9217], ["O", 0.7448, 0.7305, 0.617], ["O", 0.2518, 0.4896, 0.9363], ["O", 0.8149, 0.3216, 0.7856], ["O", 0.9783, 0.4059, 0.5158], ["O", 0.3898, 0.1046, 0.8176], ["Zr", 0.707, 0.4973, 0.8384], ["O", 0.0869, 0.3015, 0.8838], ["O", 0.5949, 0.1528, 0.874], ["O", 0.8309, 0.0739, 0.7822], ["O", 0.1016, 0.638, 0.5041], ["O", 0.8393, 0.2054, 0.865], ["O", 0.2507, 0.9101, 0.7667], ["Zr", 0.5515, 0.8243, 0.7272], ["Ti", 0.374, 0.1476, 0.6281], ["Zr", 0.7043, 0.8989, 0.6355], ["O", 0.2143, 0.4899, 0.7391], ["O", 0.0436, 0.4442, 0.7973], ["O", 0.5672, 0.9633, 0.5947], ["Zr", 0.7397, 0.2465, 0.9248], ["O", 0.1123, 0.1055, 0.9907], ["O", 0.0546, 0.7729, 0.9384], ["O", 0.6944, 0.3451, 0.6921], ["O", 0.5177, 0.817, 0.8978], ["O", 0.186, 0.2524, 0.5244], ["Zr", 0.9902, 0.2542, 0.5512], ["O", 0.139, 0.6157, 0.9843], ["O", 0.5788, 0.2625, 0.9532], ["Zr", 0.4428, 0.7086, 0.8494]]}, "definitions": "The barrier for holes is the channel's valence edge less the insulator's, and that for electrons is the insulator's conduction edge less the channel's. By our own rule, the glass's valence edge passes over one filled level for every 20 anions, which in oxides usually puts it 0.2 to 0.7 eV under the highest, and with nitrogen can put it further. Its conduction edge passes over up to as many empty levels that are spread over fewer than ten atoms.", "run_times": ["r²SCAN and HSE06 on the channel's crystal in our DFT code (8 atoms): 44 s on 16 vCPUs (Intel Xeon).", "melt, quench and vibrations of the glass with PET-MAD, 6 runs (99 atoms): 1,515 to 1,631 s each on 4 vCPUs (AMD EPYC).", "r²SCAN relaxation of the glass in our DFT code, 6 runs (99 atoms): 95 to 451 s each on 16 vCPUs (AMD EPYC, Intel Xeon).", "levels of the glass in our DFT code, once with HSE06 and twice with dielectric-dependent PBE0, 6 runs (99 atoms): 178 to 382 s each on 16 vCPUs (AMD EPYC, Intel Xeon).", "melt and quench of the insulator on the channel with PET-MAD, 10 runs (224 atoms): 711 to 2,291 s each on 16 vCPUs (AMD EPYC, Intel Xeon).", "r²SCAN relaxation of the stack in our DFT code, 10 runs (224 atoms): 190 to 788 s each on 16 vCPUs (AMD EPYC, Intel Xeon)."]}